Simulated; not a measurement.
{"formula": "Rb2Bi2NpS6", "space_group": "C2/m", "property": "effective masses", "method": {"name": "r²SCAN+rVV10 without spin–orbit coupling or phonons, as the bare bands' conductivity masses, averaged over each edge's carriers at 300 K", "program": "The DFT code and BoltzTraP2 26.3.1", "known_error": "We have no test on magnets or on bands as narrow as its electrons', whose masses depend strongly on the functional, and whose real carriers often hop as small polarons."}, "notes": ["A carrier's mass is the harmonic mean over directions.", "The distance to the next band is the least at one k-point, among the states within 0.1 eV of the edge.", "The masses are averaged over magnetic domains.", "The moments are held in their order, which a real crystal may have lost at 300 K. Another order, even of nearly the same energy, can halve or double a heavy mass.", "Values are capped at 50 mₑ. A heavier mass is only rough, and the interpolation's noise can make it far too light.", "In reality an actinide's 5f bands are much changed by spin–orbit coupling and by correlation, which are left out, so the figures for any edge that is made of them are only a rough guide.", "The remaining notes are on the crystal's structure and ground state.", "A partly filled 5f shell has several states in r²SCAN, and a calculation can end in one that is up to 0.1 eV per atom above the lowest, with another gap and another ranking of the magnetic orders.", "The ground state's moments on neptunium are the spins alone, without the orbital moments that spin–orbit coupling brings. The real moments on neptunium, and their order, may be quite different, or they may vanish.", "r²SCAN puts the filled 5f levels of neptunium too high and the empty ones too low, so the real gap may be much wider than r²SCAN's.", "With spin–orbit coupling a gap in r²SCAN+rVV10 is usually too narrow, so it needn't be nearer the real one than the gap without.", "r²SCAN+rVV10 can choose the wrong magnetic order, or give one to a crystal that really has none."], "caution": "Some of these results are doubtful; see the notes after them.", "structure": {"cell": {"a": 7.05, "b": 12.177, "c": 8.133, "beta": 107.47}, "sites": [["Rb", "4g", 0, 0.1713, 0], ["Bi", "4h", 0, 0.3326, 0.5], ["Np", "2c", 0, 0, 0.5], ["S", "4i", 0.2505, 0, 0.3059], ["S", "8j", 0.2274, 0.1611, 0.6943]], "relaxed_in": "r²SCAN+rVV10", "starting_structure": "a calculated one from the Alexandria database"}, "values": {"electron_mass_mₑ": 33, "electron_masses_by_direction_mₑ": {"along b": 17, "at 2° from a": 38, "at 2° from the normal to the ab plane": "over 50"}, "electron_density_of_states_mass_mₑ": 15, "effective_density_of_conduction_states_at_300_K_per_cm3": 1.5e+21, "distance_to_the_next_conduction_band_of_its_spin_eV": 0.0, "hole_mass_mₑ": 1.7, "hole_masses_by_direction_mₑ": {"along b": 0.89, "along a": 1.6, "normal to the ab plane": 22}, "hole_density_of_states_mass_mₑ": 2.3, "effective_density_of_valence_states_at_300_K_per_cm3": 8.9e+19, "distance_to_the_next_valence_band_of_its_spin_eV": 0.28}, "ground_state": {"method": "r²SCAN+rVV10", "program": "dft", "energy_above_hull_meV_per_atom": 0, "magnetic_order": "antiferromagnetic"}, "notes_on_the_results": {"notes": ["Electrons: 16.8 mₑ along b, 38.5 at 2° from a and 170 at 2° from the normal to the ab plane, with a harmonic mean of 32.9. Their density-of-states mass, with all bands and valleys, is 15.3 mₑ. At the edge's own wavevector, the next band of its spin lies 0.04 eV higher. Among the states within 0.1 eV of the edge, that vertical distance falls to zero.", "HSE06 puts a band edge in another valley, so the masses may differ from these.", "The gap of these bands, 1.37 eV, is well under HSE06's, 2.31, so their edges may be other states than the real ones, or have other shapes.", "The magnetic cell is twice as large as the crystal's primitive cell. That folds the bands, so the next band can be the same one, brought from another wavevector."]}, "run_times": {"this_property": ["r²SCAN+rVV10 single point with band energies, 5 runs (22 atoms, 72 k-points, spin-polarised): from 9.5 min (bands at 46 k-points) to 17 min (bands at 266 k-points) on 16 vCPUs (Intel Xeon), summing to 63 min.", "BoltzTraP2, band interpolation and Boltzmann transport (22 atoms, 16 bands, 568 irreducible k-points): 6 s on 4 vCPUs (AMD EPYC).", "Together these used 17 vCPU-hours."]}}